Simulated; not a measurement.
{"fragment": "MoI3", "formula": "MoI3", "face": "tetragonal MoSi₂(110)", "about": "Part of a network of reactions for the thermal atomic layer deposition of MoSi2 on itself. The slab was cut from the crystal at rev-vdW-DF2's lattice (a = 3.215, c = 7.867 Å), and is 6.8 Å thick, with its lowest 50% of atoms held and Mo and Si outermost. In rev-vdW-DF2 its surface energy is 8% above that of the lowest face that was tried, (112), at chemical potentials midway between those of the film's equilibria with its two neighbouring solids. In rev-vdW-DF2's tests of this slab with Cl, CO and an adatom, a finer k-mesh than the energies' moved an energy of adsorption by up to 0.005 eV (0.2%), a wider cell (where the site was the same) by 0.007 eV (0.3%), and more held layers by 0.04 eV (2.1%), where the percentages are of those energies' mean size. The film is taken to be this form of the crystal, though it may grow in another, or be amorphous.", "method": "Plane-wave PAW DFT. rev-vdW-DF2 made the structures and vibrations, from starts that learned potentials proposed, and r²SCAN+rVV10, optB88-vdW and RPBE are single points on those structures. optB88-vdW is close kin to rev-vdW-DF2, so their agreement shows little, and RPBE has no dispersion, so it binds large fragments too weakly. A star marks what is adsorbed. Each fragment is alone in its cell on a clean face, where a film that grows is crowded and rough. Energies are electronic, with no zero-point energy unless they say so. The slab is Mo28Si56, with its lowest 42 atoms held, in a cell of 1.25 nm² by 22.5 Å, with a dipole correction. Its k-mesh is 2×2 shifted for structures and 3×3 for energies, which are extrapolated from a Gaussian smearing of 0.2 eV. Each energy had a search for lower electronic states. rev-vdW-DF2's also tested for a magnet, and the other methods have spin only where it found one. Free molecules and solids were relaxed in rev-vdW-DF2 too, in cells and meshes of their own, and each method has one cutoff for them and the slab. Atoms count as bonded within 1.22 times the sum of their covalent radii plus 0.1 Å, and hollows of different stacking aren't told apart. Wavenumbers are with the slab held still, so by the reduced mass the stretch of a bond to one of its atoms is too low, by up to about half where that atom is much the lighter.", "search": "The learned potential PET-MAD relaxed 112 starts, which were made by docking it at random sites. It then tried 64 changes to the lowest. Another learned potential relaxed 144 more starts. DFT relaxed 5 of the proposed structures.", "known_errors": ["Against 9 binding energies of H, O and small molecules on Ru, Rh and Ir, derived from measurements, the mean absolute error was 0.33 eV (29% of the mean size) in rev-vdW-DF2, 0.49 (43%) in r²SCAN+rVV10, 0.33 (29%) in optB88-vdW and 0.29 (25%) in RPBE. In rev-vdW-DF2, all of them were too strong. RPBE's error is mostly that of NH₃ and two alkanes, which it binds too weakly or not at all. In rev-vdW-DF2, 7 differences between them of over 0.2 eV (0.61 on average) were 25% off, and 100% had the right sign. So rev-vdW-DF2 missed our pass mark (0.2 eV and 25%, with differences under 50% off and 85% right in sign). Trends between faces are barely tested. No measured case had a halogen, a precursor or a large ligand, or was on Mo or a compound.", "In all 26 whole reactions that were checked against tabulated enthalpies (of metal halides, carbonyls and RuO₄), all four methods put the way from the gaseous precursor to the film too far uphill, by a mean 1.6 to 1.9 eV a molecule (47% to 57% of the mean size). Their spread doesn't show this error, and how it's shared among the steps is unknown.", "A random 75 early fragments were searched again, about three times as hard and from another seed. In rev-vdW-DF2 that found a state over 0.1 eV lower (3% of a mean formation energy) in 6 of them, by at most 0.8 eV. The larger ones among them had had about 50 to 65 starts on PET-MAD, where later ones have 112."], "adsorption_energy_eV": {"reaction": "MoI3(g) → MoI3*", "unpaired_electrons_in_the_gas": 3, "rev-vdW-DF2": -5.82, "r²SCAN+rVV10": -5.57, "optB88-vdW": -5.68, "RPBE": -3.84, "range": "1.98 eV, 38% of their mean size (0.25 eV without RPBE)", "signs": "agree"}, "formation_energy_eV": {"reaction": "Mo(solid) + 3 HI(g) → MoI3* + 1.5 H2(g)", "rev-vdW-DF2": -4.94, "r²SCAN+rVV10": -5.15, "optB88-vdW": -5.09, "RPBE": -3.5, "range": "1.65 eV, 35% of their mean size (0.21 eV without RPBE)", "signs": "agree"}, "desorption": {"about": "Whole, by detailed balance with an ideal gas, assuming that every collision sticks with no barrier, on 15 sites a nm². It may react sooner. The adsorbate's atoms vibrate harmonically on a rigid slab, with imaginary modes and those under 50 cm⁻¹ raised to that, which understates the entropy of what is loosely bound.", "°C": [200, 300, 400], "rev-vdW-DF2_zero_point_change_on_adsorbing_eV": 0.03, "free_energy_of_adsorption_at_10_Pa_eV": {"rev-vdW-DF2": [-4.3, -4.0, -3.7], "r²SCAN+rVV10": [-4.05, -3.75, -3.45], "optB88-vdW": [-4.16, -3.86, -3.56], "RPBE": [-2.32, -2.02, -1.72]}, "log10_rate_constant_per_s": {"rev-vdW-DF2": [-42.2, -31.6, -24.2], "r²SCAN+rVV10": [-39.6, -29.4, -22.3], "optB88-vdW": [-40.7, -30.4, -23.2], "RPBE": [-21.2, -14.3, -9.4], "range": [21.0, 17.3, 14.8], "range_without_RPBE": [2.6, 2.2, 1.9]}}, "in_rev-vdW-DF2": {"bonded": "Mo to 3 Mo and 4 Si; I to 1 Mo (×3)", "bonds_to_the_slab_Å": {"Mo1–Si(s)": [2.2, 3.09, 3.17, 3.17], "Mo1–Mo(s)": [3.08, 3.1, 3.11], "I2–Mo(s)": [2.9], "I3–Mo(s)": [2.9], "I4–Mo(s)": [2.9]}, "own_bonds_Å": {"Mo1–I2": 2.77, "Mo1–I3": 2.75, "Mo1–I4": 2.75}, "bader_charge_e": -0.81, "bader_charges_e": {"Mo1": 0.3, "I2": -0.38, "I3": -0.36, "I4": -0.36}, "work_function_eV": {"clean": 4.45, "with_it": 4.74}, "d_band_centre_of_the_bonded_atoms_when_clean_eV": -0.11, "largest_move_of_a_slab_atom_Å": 0.49, "wavenumbers_cm-1": "29 31 37 52 53 83 99 99 123 182 190 265", "poses_and_their_eV_above_it_on_the_structures_mesh": [["Mo to 3 Mo and 4 Si; I to 1 Mo (×3)", 0.0], ["Mo to 2 Mo and 2 Si; I to 1 Mo (×3)", 0.12], ["Mo to 2 Mo and 2 Si; I to 1 Mo; I to 1 Mo and 1 Si (×2)", 0.42]], "structure_Å": "Mo1 0.00 0.00 1.72; I2 2.46 -0.49 2.89; I3 -0.80 2.36 2.87; I4 -1.61 -1.90 2.87; Si(s) 0.05 -0.01 -0.48; Si(s) 1.77 2.05 0.09; Si(s) -2.55 0.48 0.05; Si(s) 0.89 -2.56 0.08; Mo(s) 2.50 -0.48 -0.01; Mo(s) -0.85 2.42 -0.02; Mo(s) -1.69 -1.94 -0.02"}, "run_times": ["a search for a fragment's poses with the learned potential PET-MAD (88 atoms): 559 s on 16 vCPUs (Intel Xeon).", "relaxations with a learned potential, and not DFT (88 atoms): 22 s on one shared H100.", "rev-vdW-DF2 relaxation of a slab, 6 runs (84 to 88 atoms): 23 to 271 s each on 16 vCPUs (AMD EPYC, Intel Xeon).", "rev-vdW-DF2 single point on a slab, with a search for lower electronic states, 3 runs (84 to 88 atoms): 35 to 324 s each on 16 vCPUs (AMD EPYC, Intel Xeon).", "r²SCAN+rVV10 single point on a slab, with a search for lower electronic states, 2 runs (84 to 88 atoms): 251 to 419 s each on 16 vCPUs (Intel Xeon).", "optB88-vdW single point on a slab, with a search for lower electronic states, 2 runs (84 to 88 atoms): 53 to 63 s each on 16 vCPUs (AMD EPYC, Intel Xeon).", "RPBE single point on a slab, with a search for lower electronic states, 2 runs (84 to 88 atoms): 51 to 101 s each on 16 vCPUs (Intel Xeon).", "rev-vdW-DF2 force constants of an adsorbate by finite differences in the DFT code (88 atoms): 563 s on 16 vCPUs (Intel Xeon)."]}